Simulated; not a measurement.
{"series": "Crystals in I4/mmm with 2 Ge, 1 La and 2 X in the primitive cell: Hall coefficients", "what_changes": "the element X, and at times its site or the structure's type", "about": "These values are gathered from the members' own records, and the series may have further members that aren't given here. A pair of members is compared in the methods that have both. The methods disagree on it if two put it in opposite orders, each by more than any stated margin, and it's otherwise too close to tell if one is within that margin. Signs are counted likewise. A percentage is null where the mean size is within the margin. Agreement between methods doesn't show that they're right.", "quantities": [{"quantity": "the mean weak-field Hall coefficient at 295 K, for equal mean free paths, in 1e-10 m³/C", "methods_and_checks": ["Plane-wave PAW DFT, on perfect crystals at zero pressure, some of which may really be disordered, or stable only at another pressure or temperature. The main method is r²SCAN. Every method takes the main one's 0 K lattice. The transport is semiclassical, and the scattering isn't calculated: all states are assumed to have equal paths. The mean is a third of the Hall tensor's trace, and is negative for electrons. Our Hall coefficients missed their lab check, which was fixed beforehand for equal paths. In 15 nonmagnetic compounds at room temperature, two of them silicides and none an aluminide, the main method's differed from the measured ones by a median 59%, with one sign wrong, and 5 of 14 elements' signs were wrong too. For equal times the compounds' differed by 57%, with no sign wrong. With the phonons' own scattering they differed by 39%, with no sign wrong, in the 14 that gave a value. Most of the measurements are of films or were read off figures, and three doubtful ones were left out. Other studies of three of our worst misses, which we looked for only afterwards, differ from those used by up to tenfold and lie nearer to ours, so these figures may overstate our errors up to twofold."], "members": [{"member": "LaNi2Ge2 (I4/mmm)", "note": "In HSE06 the program warned of a possible lower state, with a gap or unpaired spins, though true metals can get that warning too. None was searched for.", "r²SCAN": 1.38, "PBEsol": 1.29, "LAK": 1.38, "HSE06": 1.07, "r²SCAN with spin–orbit coupling": 1.37}, {"member": "LaCu2Ge2 (I4/mmm)", "r²SCAN": 3.53, "PBEsol": 3.44, "LAK": 3.61, "HSE06": 3.6, "r²SCAN with spin–orbit coupling": 3.53}, {"member": "LaRu2Ge2 (I4/mmm)", "note": "In r²SCAN its ρλ differs 2.5-fold between directions, so a polycrystal's Hall coefficient can lie far from this mean.", "r²SCAN": 2.71, "PBEsol": 2.71, "LAK": 2.37, "HSE06": 2.29, "r²SCAN with spin–orbit coupling": 2.77}, {"member": "LaRh2Ge2 (I4/mmm)", "note": "For a field along at least one axis, the Hall coefficient's sign depends on the scattering. In r²SCAN its bands' parts of the mean Hall coefficient for equal paths nearly cancel, so unequal scattering could change even its sign. In r²SCAN its ρλ differs 2.1-fold between directions, so a polycrystal's Hall coefficient can lie far from this mean.", "r²SCAN": 0.455, "PBEsol": 0.266, "LAK": 0.59, "HSE06": 2.0, "r²SCAN with spin–orbit coupling": 0.556}, {"member": "LaPd2Ge2 (I4/mmm)", "r²SCAN": 0.747, "PBEsol": 0.631, "LAK": 0.816, "HSE06": 0.859, "r²SCAN with spin–orbit coupling": 0.754}], "agreement": {"margin": 0.05, "all methods": {"on_each_member's_sign": {"agree": 5, "disagree": 0}, "on_each_pair's_order": {"agree": 8, "disagree": 2}}, "PBEsol against r²SCAN": {"on_each_member's_sign": {"agree": 5, "disagree": 0}, "on_each_pair's_order": {"agree": 10, "disagree": 0}, "mean_difference": -0.097, "mean_absolute_difference_as_percent_of_the_mean_size": 5.5, "mean_absolute_difference_in_changes_between_members_as_percent_of_their_mean_size": 5.0}, "LAK against r²SCAN": {"on_each_member's_sign": {"agree": 5, "disagree": 0}, "on_each_pair's_order": {"agree": 10, "disagree": 0}, "mean_difference": -0.0112, "mean_absolute_difference_as_percent_of_the_mean_size": 7.1, "mean_absolute_difference_in_changes_between_members_as_percent_of_their_mean_size": 12.7}, "HSE06 against r²SCAN": {"on_each_member's_sign": {"agree": 5, "disagree": 0}, "on_each_pair's_order": {"agree": 8, "disagree": 2}, "mean_difference": 0.199, "mean_absolute_difference_as_percent_of_the_mean_size": 27.9, "mean_absolute_difference_in_changes_between_members_as_percent_of_their_mean_size": 53.6}, "r²SCAN with spin–orbit coupling against r²SCAN": {"on_each_member's_sign": {"agree": 5, "disagree": 0}, "on_each_pair's_order": {"agree": 10, "disagree": 0}, "mean_difference": 0.0316, "mean_absolute_difference_as_percent_of_the_mean_size": 2.0, "mean_absolute_difference_in_changes_between_members_as_percent_of_their_mean_size": 3.5}}}, {"quantity": "the mean weak-field Hall coefficient at 295 K, for equal relaxation times, in 1e-10 m³/C", "methods_and_checks": ["Plane-wave PAW DFT, on perfect crystals at zero pressure, some of which may really be disordered, or stable only at another pressure or temperature. The main method is r²SCAN. Every method takes the main one's 0 K lattice. The transport is semiclassical, and the scattering isn't calculated: all states are assumed to have equal times. The mean is a third of the Hall tensor's trace, and is negative for electrons. Our Hall coefficients missed their lab check, which was fixed beforehand for equal paths. In 15 nonmagnetic compounds at room temperature, two of them silicides and none an aluminide, the main method's differed from the measured ones by a median 59%, with one sign wrong, and 5 of 14 elements' signs were wrong too. For equal times the compounds' differed by 57%, with no sign wrong. With the phonons' own scattering they differed by 39%, with no sign wrong, in the 14 that gave a value. Most of the measurements are of films or were read off figures, and three doubtful ones were left out. Other studies of three of our worst misses, which we looked for only afterwards, differ from those used by up to tenfold and lie nearer to ours, so these figures may overstate our errors up to twofold."], "members": [{"member": "LaNi2Ge2 (I4/mmm)", "note": "In HSE06 the program warned of a possible lower state, with a gap or unpaired spins, though true metals can get that warning too. None was searched for.", "r²SCAN": 1.13, "PBEsol": 1.04, "LAK": 1.15, "HSE06": 1.1, "r²SCAN with spin–orbit coupling": 1.17}, {"member": "LaCu2Ge2 (I4/mmm)", "r²SCAN": 2.19, "PBEsol": 2.31, "LAK": 2.27, "HSE06": 2.3, "r²SCAN with spin–orbit coupling": 2.21}, {"member": "LaRu2Ge2 (I4/mmm)", "note": "In r²SCAN its ρλ differs 2.5-fold between directions, so a polycrystal's Hall coefficient can lie far from this mean.", "r²SCAN": 3.81, "PBEsol": 3.77, "LAK": 3.61, "HSE06": 3.44, "r²SCAN with spin–orbit coupling": 3.93}, {"member": "LaRh2Ge2 (I4/mmm)", "note": "For a field along at least one axis, the Hall coefficient's sign depends on the scattering. In r²SCAN its bands' parts of the mean Hall coefficient for equal paths nearly cancel, so unequal scattering could change even its sign. In r²SCAN its ρλ differs 2.1-fold between directions, so a polycrystal's Hall coefficient can lie far from this mean.", "r²SCAN": 4.12, "PBEsol": 3.89, "LAK": 4.43, "HSE06": 5.32, "r²SCAN with spin–orbit coupling": 4.04}, {"member": "LaPd2Ge2 (I4/mmm)", "r²SCAN": 0.634, "PBEsol": 0.57, "LAK": 0.659, "HSE06": 0.724, "r²SCAN with spin–orbit coupling": 0.725}], "agreement": {"margin": 0.05, "all methods": {"on_each_member's_sign": {"agree": 5, "disagree": 0}, "on_each_pair's_order": {"agree": 10, "disagree": 0}}, "PBEsol against r²SCAN": {"on_each_member's_sign": {"agree": 5, "disagree": 0}, "on_each_pair's_order": {"agree": 10, "disagree": 0}, "mean_difference": -0.0608, "mean_absolute_difference_as_percent_of_the_mean_size": 4.6, "mean_absolute_difference_in_changes_between_members_as_percent_of_their_mean_size": 7.8}, "LAK against r²SCAN": {"on_each_member's_sign": {"agree": 5, "disagree": 0}, "on_each_pair's_order": {"agree": 10, "disagree": 0}, "mean_difference": 0.047, "mean_absolute_difference_as_percent_of_the_mean_size": 5.3, "mean_absolute_difference_in_changes_between_members_as_percent_of_their_mean_size": 11.2}, "HSE06 against r²SCAN": {"on_each_member's_sign": {"agree": 5, "disagree": 0}, "on_each_pair's_order": {"agree": 10, "disagree": 0}, "mean_difference": 0.2, "mean_absolute_difference_as_percent_of_the_mean_size": 15.1, "mean_absolute_difference_in_changes_between_members_as_percent_of_their_mean_size": 34.0}, "r²SCAN with spin–orbit coupling against r²SCAN": {"on_each_member's_sign": {"agree": 5, "disagree": 0}, "on_each_pair's_order": {"agree": 10, "disagree": 0}, "mean_difference": 0.0382, "mean_absolute_difference_as_percent_of_the_mean_size": 3.0, "mean_absolute_difference_in_changes_between_members_as_percent_of_their_mean_size": 4.9}}}, {"quantity": "the transverse magnetoresistance at 295 K, in 10 T and for a path of 10 nm, in %", "methods_and_checks": ["Plane-wave PAW DFT, on perfect crystals at zero pressure, some of which may really be disordered, or stable only at another pressure or temperature. The main method is r²SCAN. Every method takes the main one's 0 K lattice. The transport is semiclassical, and the scattering isn't calculated: all states are assumed to have equal paths. It's a mean over three axes at right angles, and has no lab check."], "members": [{"member": "LaNi2Ge2 (I4/mmm)", "note": "In HSE06 the program warned of a possible lower state, with a gap or unpaired spins, though true metals can get that warning too. None was searched for.", "r²SCAN": 0.96, "PBEsol": 1.0, "LAK": 0.94, "HSE06": 0.97, "r²SCAN with spin–orbit coupling": 0.84}, {"member": "LaCu2Ge2 (I4/mmm)", "r²SCAN": 0.96, "PBEsol": 1.0, "LAK": 0.91, "HSE06": 0.86, "r²SCAN with spin–orbit coupling": 0.96}, {"member": "LaRu2Ge2 (I4/mmm)", "r²SCAN": 0.52, "PBEsol": 0.54, "LAK": 0.53, "HSE06": 0.55, "r²SCAN with spin–orbit coupling": 0.45}, {"member": "LaRh2Ge2 (I4/mmm)", "r²SCAN": 0.74, "PBEsol": 0.76, "LAK": 0.72, "HSE06": 0.54, "r²SCAN with spin–orbit coupling": 0.67}, {"member": "LaPd2Ge2 (I4/mmm)", "r²SCAN": 0.72, "PBEsol": 0.74, "LAK": 0.69, "HSE06": 0.69, "r²SCAN with spin–orbit coupling": 0.64}], "agreement": {"margin": 0.01, "all methods": {"on_each_member's_sign": {"agree": 5, "disagree": 0}, "on_each_pair's_order": {"agree": 7, "disagree": 2, "too_close_to_tell": 1}}, "PBEsol against r²SCAN": {"on_each_member's_sign": {"agree": 5, "disagree": 0}, "on_each_pair's_order": {"agree": 9, "disagree": 0, "too_close_to_tell": 1}, "mean_difference": 0.028, "mean_absolute_difference_as_percent_of_the_mean_size": 3.6, "mean_absolute_difference_in_changes_between_members_as_percent_of_their_mean_size": 5.4}, "LAK against r²SCAN": {"on_each_member's_sign": {"agree": 5, "disagree": 0}, "on_each_pair's_order": {"agree": 9, "disagree": 0, "too_close_to_tell": 1}, "mean_difference": -0.022, "mean_absolute_difference_as_percent_of_the_mean_size": 3.3, "mean_absolute_difference_in_changes_between_members_as_percent_of_their_mean_size": 11.6}, "HSE06 against r²SCAN": {"on_each_member's_sign": {"agree": 5, "disagree": 0}, "on_each_pair's_order": {"agree": 7, "disagree": 1, "too_close_to_tell": 2}, "mean_difference": -0.058, "mean_absolute_difference_as_percent_of_the_mean_size": 9.5, "mean_absolute_difference_in_changes_between_members_as_percent_of_their_mean_size": 50.9}, "r²SCAN with spin–orbit coupling against r²SCAN": {"on_each_member's_sign": {"agree": 5, "disagree": 0}, "on_each_pair's_order": {"agree": 9, "disagree": 0, "too_close_to_tell": 1}, "mean_difference": -0.068, "mean_absolute_difference_as_percent_of_the_mean_size": 8.7, "mean_absolute_difference_in_changes_between_members_as_percent_of_their_mean_size": 22.3}}}]}